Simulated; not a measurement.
{"formula": "K2Tl2SnBr6", "space_group": "C2/m", "property": "orbital make-up of the electronic states", "method": {"name": "r²SCAN+rVV10, with Löwdin's projections of the states", "program": "our DFT code", "known_error": "In our tests on 61 crystals, our DFT code and VASP agreed within 0.05 eV on a centre and 1 point on a share nine times in ten, but another choice of orbitals often changes a share by 10 to 60% of itself, and typically moves a centre by 0.1 eV, or by 0.3 for an early metal's d and 0.7 for a metal's p."}, "notes": ["Our DFT code projects the states on free atoms' orbitals, made orthogonal by Löwdin's method, and our own script averages over energy, so counts and shares are approximate.", "A shell's centre is the mean energy of the middle 80% of its filled states, over all its element's atoms, and its marks are the means around their 10% and 90% points. Its count includes its share of the bonds, so a formally empty shell has one too.", "Energies are from the valence-band top, and states are counted down to −17 eV. A shell may have gaps between its marks, so its centre is a mean and needn't be a level. Weight in a distant band can pull a mark far out, and the centre too.", "The shares of the highest filled and the lowest empty state are means over any states that are degenerate with them. Those within 0.3 eV can differ, since a flatter band nearby can outweigh that state.", "The rest of the states lies in shells that aren't named, such as most elements' outer s, or in no orbital, as between the atoms. Most metals' empty p shells aren't projected on, so their neighbours' counts and shares take in part of that weight.", "These states are calculated without spin–orbit coupling, which would split Br 4p, Sn 5p and Tl 6p.", "The remaining notes are on the crystal's structure and ground state.", "Without spin–orbit coupling, the gap in r²SCAN+rVV10 of a halide of Tl or Pb is typically about 10% too narrow.", "With spin–orbit coupling a gap in r²SCAN+rVV10 is usually too narrow, so it needn't be nearer the real one than the gap without."], "values": {"filled_shells": {"K 3p": {"electrons_per_atom": 6.0, "centre_eV": -12.86, "lower_mark_eV": -13.0, "upper_mark_eV": -12.8}, "Tl 6s": {"electrons_per_atom": 2.0, "centre_eV": -3.99, "lower_mark_eV": -5.0, "upper_mark_eV": -0.9}, "Tl 6p": {"electrons_per_atom": 0.8, "centre_eV": null, "lower_mark_eV": null, "upper_mark_eV": -1.7}, "Sn 5s": {"electrons_per_atom": 1.9, "centre_eV": -4.94, "lower_mark_eV": -6.7, "upper_mark_eV": -0.2}, "Sn 5p": {"electrons_per_atom": 1.4, "centre_eV": null, "lower_mark_eV": null, "upper_mark_eV": -2.4}, "Br 4p": {"electrons_per_atom": 5.5, "centre_eV": -2.1, "lower_mark_eV": -3.5, "upper_mark_eV": -1.2}}, "shares_within_0.3_eV_of_the_valence_band_top_percent": {"Br 4p": 65, "Sn 5s": 24, "Tl 6s": 7, "Tl 6p": 3, "the rest": 2}, "shares_within_0.3_eV_of_the_conduction_band_bottom_percent": {"Tl 6p": 48, "Sn 5p": 33, "Br 4p": 5, "the rest": 13}, "shares_of_the_highest_filled_state_percent": {"Br 4p": 65, "Sn 5s": 22, "Tl 6s": 10, "Tl 6p": 1, "the rest": 1}, "shares_of_the_lowest_empty_state_percent": {"Tl 6p": 52, "Sn 5p": 33, "Br 4p": 2, "the rest": 13}}, "structure": {"cell": {"a": 8.124, "b": 13.431, "c": 7.854, "beta": 109.47}, "sites": [["K", "4g", 0, 0.3386, 0], ["Tl", "4h", 0, 0.1789, 0.5], ["Sn", "2a", 0, 0, 0], ["Br", "4i", 0.2212, 0, 0.7608], ["Br", "8j", 0.2319, 0.1564, 0.2286]], "relaxed_in": "r²SCAN+rVV10", "starting_structure": "a calculated one from the Alexandria database"}, "ground_state": {"method": "r²SCAN+rVV10", "program": "our DFT code", "energy_above_hull_meV_per_atom": 42, "magnetic_order": "none"}, "notes_on_the_results": {"notes": ["Part of Tl 6p lies far down, among the s bands, which pull its lower mark down to −14.4 eV, and can pull its centre too, which comes out at −4.41 eV, so neither is given as a value.", "Part of Sn 5p lies far down, among the s bands, which pull its lower mark down to −13.5 eV, and can pull its centre too, which comes out at −4.00 eV, so neither is given as a value.", "The highest energy at which K 3p holds most of the states is −12.77 eV, and the next band begins 2.25 eV above that."]}, "run_times": {"this_property": ["Our DFT code, r²SCAN+rVV10 single point with density of states (11 atoms, 4×4×4 k-mesh, 648-point k-mesh for the density of states): 1.8 min on 16 vCPUs (Intel Xeon)."]}}